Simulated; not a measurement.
{"material": "amorphous SiO₂/largely crystalline HfO₂ with an oxide layer of 50% Ge and 50% Sr", "family": "dipole layers between amorphous silica and largely crystalline hafnia", "design": {"dopant": "Ge", "codopant": "Sr", "share": 50}, "added_cations_1e14_per_cm2": {"Ge": 3.63, "Sr": 3.63}, "method": "Learned potentials made this structure. NEP89 quenched the two films, and PET-MAD relaxed them, and then, with every mass set to 25 u, melted the middle of the stack at 5000 K, held it at 3200 K for 4.5 ps, cooled it to 1400 K in 9 ps and then to 100 K, and relaxed it. r²SCAN at 500 eV (PAW, Γ point, dipole correction) then relaxed it for up to 12 steps, towards 0.12 eV/Å. Atoms tagged 0 stayed where the potentials put them, and those tagged 2 moved as one body. The undoped stacks' and crystalline oxides' values were calculated beforehand in the DFT code, with the same PAW files. A threshold shift is the vacuum step of a blank, which is the same stack with a layer of HfO₂, less this stack's.", "check_against_measurements": "This method missed its check: for six elements, differences between mean shifts were 0.32 V off, where 0.25 was allowed and predicting no change gives 0.44. That supports a large change's direction, and not its size. The other quantities are unchecked. No measured shift was compared for Ge. Measured with Sr alone, in other stacks: the most negative of five caps of unknown dose (Kirsch et al., Applied Physics Letters, 2008), whose shifts were 0.25 to 0.6 V in size (Sivasubramani et al., VLSI Symposium 2007).", "limits": "There is no silicon channel, gate metal or fixed charge, and the layer was put at the interface by hand. The potentials have no explicit long-range electrostatics. PET-MAD's energies favour large dipoles more than r²SCAN's do, so it probably exaggerates differences between layers. The slab's free faces can set its gap. The melt's height is fixed by an assumed volume for each oxide, which the added thickness mostly repeats.", "note": "This is one small glass. Its step scatters from glass to glass by 0.6 to 1.2 V, depending on the layer, so only the mean of many is a prediction. A state's shares are as the DFT code divides it among the atoms, and another division would give other shares.", "zero_of_the_shifts": "The blank only adds HfO₂ to HfO₂, which should shift nothing, yet its vacuum step lies 0.26 ± 0.05 V from that of the stack with no layer, for an unknown cause. So the zero of these shifts is unsure by about that much, and those from the blank were mostly more negative than the measured ones.", "threshold_shift_of_all_cells_V": {"mean": -0.64, "standard_error": 0.074, "cells": 128, "mean_from_the_stack_with_no_layer": -0.375}, "r2SCAN": {"vacuum_step_hafnia_less_silica_eV": -1.236, "slab_gap_eV": 4.477, "highest_filled_state_shares": {"O": 0.95, "Si": 0.0, "Hf": 0.04, "Ge": 0.0, "Sr": 0.0}, "lowest_empty_state_shares": {"O": 0.61, "Si": 0.05, "Hf": 0.08, "Ge": 0.22, "Sr": 0.04}, "threshold_shift_V": -0.308, "largest_force_left_eV_per_angstrom": 0.078, "dopants": {"Ge": {"effective_coordination_number": 4.23, "oxygen_bond_angstrom": 1.777, "share_of_its_oxygens_on_Si": 0.53, "share_of_its_oxygens_on_Hf": 0.33}, "Sr": {"effective_coordination_number": 6.23, "oxygen_bond_angstrom": 2.594, "share_of_its_oxygens_on_Si": 0.38, "share_of_its_oxygens_on_Hf": 0.62}}, "Si_O_Si_bridges": 42, "oxygens_on_one_Si": 12, "O_O_bonds": 0}, "structure_from_the_learned_potentials": {"cell_angstrom": [10.5, 10.5, 29.0], "elements": "O Si Si Si O O O Si O O O O O O O Si O O Si Si O O Si O O Si O O Si O Si O Si O Si O O O Si O O O O O Si Si O O O Si O O O O Si O O Si O O O O O Si O Si O Si Si Si O O O O O Hf O Hf O O Hf Hf Hf Hf Hf O O O Hf O O O O Hf O Hf O O O O O O O O O O O O O Hf O Hf Hf O Hf Hf O O O O Hf Hf O O O Hf O O Hf O Hf Hf Hf O O O Hf O O O O Hf O O Ge O O O Sr O O Sr O O Sr Ge Ge O Ge O O Sr O O", "tags": "11101010011010101100010010001110100001111110111101101010100001010011101011112111111121212122222122121222122212212221111121112221112222112212212111111111111111111111", "positions_angstrom": [[9.737, 6.658, 15.27], [6.486, 9.447, 10.458], [0.554, 7.713, 14.992], [6.634, 8.382, 7.447], [4.74, 0.655, 13.293], [3.826, 2.789, 8.762], [7.969, 9.919, 10.929], [9.465, 2.589, 8.215], [0.504, 2.255, 7.751], [7.548, 6.632, 12.828], [1.92, 5.007, 12.811], [0.215, 10.23, 7.708], [6.01, 8.226, 11.418], [9.564, 5.928, 6.027], [5.296, 0.025, 10.723], [0.152, 10.073, 6.073], [9.014, 6.755, 10.631], [7.615, 3.942, 11.467], [8.408, 1.641, 5.778], [4.251, 2.934, 7.222], [5.741, 6.997, 7.449], [2.924, 9.746, 11.875], [5.97, 5.375, 7.37], [7.142, 5.053, 6.306], [5.724, 5.715, 11.103], [5.689, 0.572, 6.04], [8.088, 7.968, 6.904], [10.138, 7.206, 8.338], [0.075, 1.751, 10.89], [0.676, 2.949, 11.789], [6.404, 4.414, 10.435], [8.391, 1.663, 7.413], [3.845, 3.071, 10.343], [6.766, 9.087, 8.889], [2.854, 0.858, 6.086], [1.548, 0.157, 5.414], [4.211, 0.313, 5.37], [1.186, 1.026, 9.931], [10.386, 7.259, 9.903], [9.266, 3.264, 13.436], [5.413, 3.184, 10.676], [9.34, 8.448, 12.63], [3.104, 4.518, 10.597], [4.683, 4.481, 6.923], [9.007, 6.869, 12.26], [2.717, 8.373, 12.751], [3.112, 7.087, 11.806], [9.428, 2.281, 9.828], [3.076, 2.492, 6.161], [7.683, 3.33, 13.025], [1.112, 6.299, 10.406], [6.43, 4.784, 8.806], [9.997, 5.757, 12.79], [9.149, 4.119, 7.818], [6.094, 6.816, 12.188], [2.651, 0.53, 7.696], [1.331, 7.916, 13.512], [9.586, 7.378, 6.804], [9.504, 0.503, 5.379], [8.792, 3.213, 5.379], [6.974, 1.133, 5.189], [3.401, 1.797, 11.253], [6.045, 9.573, 6.534], [4.116, 0.428, 11.818], [5.433, 1.809, 7.077], [8.686, 4.574, 6.324], [10.487, 8.835, 10.373], [9.462, 9.56, 11.433], [2.308, 5.71, 11.379], [1.196, 0.878, 8.33], [10.069, 0.519, 11.889], [10.424, 8.464, 5.907], [6.695, 2.862, 18.094], [1.509, 2.684, 20.103], [3.213, 2.788, 17.997], [10.141, 3.946, 19.565], [10.16, 1.3, 21.996], [3.256, 4.08, 19.577], [4.894, 8.23, 20.083], [8.461, 5.0, 19.486], [4.954, 1.614, 17.876], [8.192, 1.419, 18.23], [10.121, 8.885, 19.647], [6.765, 9.073, 19.621], [6.66, 5.079, 23.384], [3.183, 5.431, 17.854], [4.911, 9.031, 23.749], [1.362, 1.001, 16.507], [4.911, 7.663, 22.278], [5.875, 5.326, 16.662], [3.156, 3.828, 21.798], [6.66, 6.546, 21.99], [10.163, 3.828, 21.801], [10.159, 5.077, 23.387], [3.158, 1.299, 21.993], [6.086, 0.818, 14.784], [4.907, 3.782, 23.749], [1.412, 9.027, 23.75], [6.552, 7.928, 18.026], [10.159, 6.547, 21.994], [4.5, 7.437, 16.094], [1.412, 3.781, 23.761], [1.409, 0.97, 23.811], [8.41, 0.974, 23.81], [5.183, 6.71, 13.535], [8.406, 6.225, 23.808], [6.667, 3.826, 21.801], [4.911, 0.972, 23.803], [5.134, 5.297, 19.518], [4.91, 2.413, 22.277], [6.667, 9.076, 21.795], [1.583, 1.462, 18.362], [1.409, 7.662, 22.275], [1.409, 6.224, 23.808], [8.41, 7.664, 22.276], [1.456, 6.578, 18.243], [4.813, 0.374, 16.322], [0.174, 5.006, 17.538], [1.369, 5.159, 19.722], [3.107, 7.959, 18.194], [10.16, 10.324, 23.381], [3.01, 9.204, 19.732], [1.435, 7.814, 20.145], [4.87, 2.744, 20.099], [3.162, 6.548, 21.994], [6.662, 10.328, 23.38], [10.162, 9.077, 21.794], [3.466, 0.318, 18.657], [6.75, 4.034, 19.74], [8.376, 7.96, 20.235], [1.409, 2.415, 22.285], [8.412, 2.417, 22.282], [3.159, 10.324, 23.38], [8.415, 3.782, 23.759], [8.356, 2.512, 20.157], [10.336, 7.79, 18.043], [3.159, 5.076, 23.385], [6.664, 1.298, 21.99], [6.319, 0.415, 18.895], [4.912, 6.224, 23.811], [8.413, 9.031, 23.751], [4.931, 6.697, 17.982], [3.159, 9.076, 21.793], [5.663, 2.649, 15.812], [0.279, 4.206, 13.057], [0.638, 4.153, 14.89], [6.835, 4.328, 14.024], [10.088, 2.306, 18.243], [8.376, 8.635, 16.475], [3.65, 8.751, 14.041], [6.487, 9.191, 14.731], [10.032, 1.197, 14.955], [7.94, 0.803, 16.286], [8.468, 4.052, 16.199], [3.2, 5.249, 15.29], [6.714, 4.084, 15.793], [9.945, 4.988, 15.953], [1.131, 10.271, 19.416], [5.166, 8.077, 14.651], [0.032, 9.178, 15.371], [8.692, 10.042, 18.783], [2.742, 9.546, 16.243], [7.241, 1.821, 13.427], [1.658, 7.04, 15.999]]}, "structure_after_r2SCAN": {"cell_angstrom": [10.5, 10.5, 29.0], "elements": "O Si Si Si O O O Si O O O O O O O Si O O Si Si O O Si O O Si O O Si O Si O Si O Si O O O Si O O O O O Si Si O O O Si O O O O Si O O Si O O O O O Si O Si O Si Si Si O O O O O Hf O Hf O O Hf Hf Hf Hf Hf O O O Hf O O O O Hf O Hf O O O O O O O O O O O O O Hf O Hf Hf O Hf Hf O O O O Hf Hf O O O Hf O O Hf O Hf Hf Hf O O O Hf O O O O Hf O O Ge O O O Sr O O Sr O O Sr Ge Ge O Ge O O Sr O O", "tags": "11101010011010101100010010001110100001111110111101101010100001010011101011112111111121212122222122121222122212212221111121112221112222112212212111111111111111111111", "positions_angstrom": [[9.752, 6.958, 14.958], [6.488, 9.599, 10.405], [0.595, 7.97, 14.671], [6.634, 8.382, 7.447], [4.7, 0.813, 13.114], [3.826, 2.789, 8.762], [7.972, 10.092, 10.851], [9.465, 2.589, 8.215], [0.504, 2.255, 7.751], [7.524, 6.777, 12.795], [1.953, 5.168, 12.659], [0.215, 10.23, 7.708], [5.998, 8.442, 11.439], [9.564, 5.928, 6.027], [5.313, 0.209, 10.56], [0.152, 10.073, 6.073], [8.935, 6.94, 10.576], [7.658, 4.121, 11.324], [8.408, 1.641, 5.778], [4.251, 2.934, 7.222], [5.741, 6.997, 7.449], [2.94, 9.896, 11.576], [5.97, 5.375, 7.37], [7.142, 5.053, 6.306], [5.756, 5.929, 10.97], [5.689, 0.572, 6.04], [8.088, 7.968, 6.904], [10.138, 7.206, 8.338], [0.101, 1.826, 10.863], [0.73, 3.03, 11.733], [6.382, 4.551, 10.416], [8.391, 1.663, 7.413], [3.811, 3.22, 10.302], [6.766, 9.087, 8.889], [2.854, 0.858, 6.086], [1.548, 0.157, 5.414], [4.211, 0.313, 5.37], [1.183, 1.047, 9.922], [10.343, 7.382, 9.884], [9.278, 3.445, 13.272], [5.34, 3.391, 10.765], [9.28, 8.591, 12.585], [3.064, 4.672, 10.407], [4.683, 4.481, 6.923], [8.968, 7.012, 12.205], [2.738, 8.538, 12.452], [3.17, 7.23, 11.562], [9.429, 2.317, 9.825], [3.076, 2.492, 6.161], [7.7, 3.508, 12.866], [1.067, 6.428, 10.348], [6.43, 4.784, 8.806], [10.003, 5.897, 12.622], [9.149, 4.119, 7.818], [6.09, 6.979, 12.108], [2.651, 0.53, 7.696], [1.33, 8.11, 13.168], [9.586, 7.378, 6.804], [9.504, 0.503, 5.379], [8.792, 3.213, 5.379], [6.974, 1.133, 5.189], [3.337, 1.956, 11.184], [6.045, 9.573, 6.534], [4.108, 0.586, 11.638], [5.433, 1.809, 7.077], [8.686, 4.574, 6.324], [10.464, 8.961, 10.329], [9.439, 9.689, 11.386], [2.319, 5.864, 11.229], [1.196, 0.878, 8.33], [10.078, 0.623, 11.885], [10.424, 8.464, 5.907], [6.722, 3.306, 17.639], [1.516, 3.097, 19.682], [3.204, 3.242, 17.555], [10.148, 4.361, 19.158], [10.163, 1.725, 21.566], [3.246, 4.496, 19.187], [4.897, 8.624, 19.624], [8.468, 5.429, 19.109], [4.943, 2.034, 17.517], [8.208, 1.833, 17.818], [10.12, 9.304, 19.224], [6.788, 9.516, 19.201], [6.663, 5.504, 22.955], [3.196, 5.874, 17.581], [4.915, 9.456, 23.32], [1.412, 1.372, 16.086], [4.915, 8.088, 21.849], [5.808, 5.655, 16.381], [3.159, 4.254, 21.369], [6.663, 6.972, 21.56], [10.167, 4.253, 21.372], [10.163, 5.502, 22.958], [3.161, 1.724, 21.564], [6.099, 1.059, 14.556], [4.91, 4.207, 23.32], [1.416, 9.453, 23.321], [6.583, 8.344, 17.636], [10.162, 6.972, 21.565], [4.472, 7.796, 15.86], [1.415, 4.206, 23.332], [1.412, 1.395, 23.382], [8.413, 1.399, 23.38], [5.146, 6.85, 13.422], [8.41, 6.651, 23.379], [6.67, 4.251, 21.372], [4.914, 1.397, 23.374], [5.146, 5.716, 19.204], [4.914, 2.838, 21.848], [6.671, 9.501, 21.366], [1.591, 1.891, 17.923], [1.412, 8.087, 21.846], [1.412, 6.649, 23.379], [8.414, 8.089, 21.847], [1.452, 6.986, 17.893], [4.832, 0.638, 16.077], [0.175, 5.382, 17.244], [1.366, 5.582, 19.39], [3.063, 8.413, 17.814], [10.163, 10.75, 22.952], [2.975, 9.66, 19.324], [1.422, 8.246, 19.74], [4.881, 3.142, 19.654], [3.165, 6.973, 21.564], [6.666, 10.753, 22.951], [10.165, 9.502, 21.365], [3.454, 0.794, 18.326], [6.763, 4.467, 19.321], [8.379, 8.39, 19.814], [1.412, 2.84, 21.856], [8.415, 2.842, 21.853], [3.162, 10.749, 22.951], [8.418, 4.207, 23.33], [8.349, 2.927, 19.725], [10.324, 8.181, 17.645], [3.162, 5.502, 22.956], [6.667, 1.724, 21.561], [6.361, 0.876, 18.524], [4.915, 6.649, 23.382], [8.417, 9.456, 23.322], [4.914, 7.179, 17.738], [3.162, 9.501, 21.364], [5.566, 2.941, 15.516], [0.313, 4.367, 12.909], [0.64, 4.39, 14.715], [6.836, 4.502, 13.832], [10.1, 2.697, 17.835], [8.412, 8.935, 16.096], [3.653, 8.936, 13.735], [6.486, 9.434, 14.451], [10.071, 1.394, 14.57], [7.922, 1.134, 15.903], [8.449, 4.427, 15.972], [3.309, 5.423, 15.129], [6.677, 4.361, 15.619], [9.933, 5.299, 15.669], [1.12, 10.687, 18.955], [5.164, 8.324, 14.402], [0.129, 9.46, 15.028], [8.697, 10.454, 18.357], [2.734, 9.901, 15.839], [7.239, 1.995, 13.153], [1.685, 7.297, 15.675]]}, "run_times": ["melt and quench of 2 cells with the learned potential PET-MAD, 64 runs (164 atoms): 3,518 to 6,139 s each on 4 vCPUs (AMD EPYC).", "r²SCAN relaxation, 128 runs (164 atoms): 112 to 991 s each on 16 vCPUs (AMD EPYC, Intel Xeon).", "HSE06 single point, 4 runs (164 atoms): 433 to 729 s each on 16 vCPUs (AMD EPYC, Intel Xeon)."]}